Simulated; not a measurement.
{"formula": "SrLaPd4In2", "space_group": "P-6m2", "property": "surface energy and work function", "of": {"face": "(1 0 -1 1)", "terminations": ["Sr, with Pd at 0.50 Å beneath it as cut", "In, with La at 0.32 Å beneath it as cut"]}, "method": {"name": "r²SCAN on a slab", "program": "dft", "known_error": "In our r²SCAN tests, work functions were 0.2 eV too low on average and up to 0.7 (37 faces of 16 crystals), and five elements' mean surface energies within 21% of measurement; compounds' are untested."}, "notes": ["The surface stress is rough: in our test on one face of a metal, it went from 0.8 to 1.9 N/m with the mesh and the thickness.", "The slab's two sides differ, so its energy and stress are their means, and any pair of numbers is in the order of the terminations.", "The slab is bare and stoichiometric. A learned potential (PET-OMat) chose its cut and starting positions, from which r²SCAN relaxed it, with its middle held. A reconstruction may have been missed, and no other thickness was tried."], "values": {"mean_surface_energy_J_per_m2": 1.07, "work_function_eV": [2.82, 3.2], "mean_tensile_surface_stress_averaged_over_directions_N_per_m": 1.0, "outer_atoms_move_out_from_slab_middle_A": [{"Sr": -0.2}, {"In": -0.03}]}, "structure": {"cell": {"a": 4.639, "c": 9.778}, "sites": [["Sr", "1a", 0, 0, 0], ["La", "1d", "1/3", "2/3", 0.5], ["Pd", "2g", 0, 0, 0.3288], ["Pd", "2h", "1/3", "2/3", 0.1974], ["In", "2i", "2/3", "1/3", 0.2536]], "relaxed_in": "r²SCAN", "starting_structure": "a calculated one from the Open Quantum Materials Database", "slab": {"atoms": 24, "thickness_A": 11.1, "surface_cell": {"a": 4.64, "b": 10.82, "gamma": 77.6}}}, "ground_state": {"method": "r²SCAN", "program": "dft", "energy_above_hull_meV_per_atom": 14, "magnetic_order": "none"}, "notes_on_the_results": {"notes": ["The cut breaks 10.2 Pd–In (2.73 to 2.78 Å), 8.2 Sr–In (3.65 Å), 6.1 La–In (3.60 Å), 6.1 La–Pd (2.96 to 3.16 Å), 6.1 Pd–Pd (2.97 Å) and 6.1 Sr–Pd (3.22 to 3.30 Å) bonds per nm², for the two new faces together.", "Another cut of this face gives 1.06 J/m², as the mean of its two sides."]}, "run_times": {"this_property": ["The learned potential PET-OMat, first guess at the structure, which DFT may not use (8 atoms): 8 s on 4 vCPUs (Intel Xeon).", "The learned potential PET-OMat, screening and relaxations of candidate slabs, 3 runs (at most 112 atoms): from 48 s (1 face) to 2.4 min (12 faces) on 16 vCPUs, summing to 4.0 min.", "r²SCAN relaxation in a fixed cell, 6 runs (cell with vacuum): from 21 s (16 atoms, 64 k-points, 5 steps) to 3.8 min (48 atoms, 16 k-points, 5 steps) on 16 vCPUs, summing to 9.1 min.", "r²SCAN single point, 8 runs: from 15 s (16 atoms, 144 k-points, cell with vacuum) to 97 s (48 atoms, 36 k-points, cell with vacuum) on 16 vCPUs (AMD EPYC), summing to 6.7 min.", "r²SCAN single point, 3 runs (8 atoms): from 30 s (1,008 k-points) to 3.0 min (1,080 k-points) on 4 vCPUs (AMD EPYC), summing to 5.7 min.", "Together these used 5.7 vCPU-hours.", "These runs were for 6 cuts of its faces together."]}}